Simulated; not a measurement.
{"material": "amorphous SiO₂/largely crystalline HfO₂ with an oxide layer of 75% Po and 25% In", "family": "dipole layers between amorphous silica and largely crystalline hafnia", "design": {"dopant": "Po", "codopant": "In", "share": 25}, "added_cations_1e14_per_cm2": {"In": 1.81, "Po": 5.44}, "method": "Learned potentials made this structure. NEP89 quenched the two films, and PET-MAD relaxed them, and then, with every mass set to 25 u, melted the middle of the stack at 5000 K, held it at 3200 K for 4.5 ps, cooled it to 1400 K in 9 ps and then to 100 K, and relaxed it. r²SCAN at 500 eV (PAW, Γ point, dipole correction) then relaxed it for up to 12 steps, towards 0.12 eV/Å. Atoms tagged 0 stayed where the potentials put them, and those tagged 2 moved as one body. The undoped stacks' and crystalline oxides' values were calculated beforehand in the DFT code, with the same PAW files. A threshold shift is the vacuum step of a blank, which is the same stack with a layer of HfO₂, less this stack's.", "check_against_measurements": "This method missed its check: for six elements, differences between mean shifts were 0.32 V off, where 0.25 was allowed and predicting no change gives 0.44. That supports a large change's direction, and not its size. The other quantities are unchecked. No measured shift was compared for In. No measured shift was compared for Po.", "limits": "There is no silicon channel, gate metal or fixed charge, and the layer was put at the interface by hand. The potentials have no explicit long-range electrostatics. PET-MAD's energies favour large dipoles more than r²SCAN's do, so it probably exaggerates differences between layers. The slab's free faces can set its gap. The melt's height is fixed by an assumed volume for each oxide, which the added thickness mostly repeats.", "note": "This is one small glass. Its step scatters from glass to glass by 0.6 to 1.2 V, depending on the layer, so only the mean of many is a prediction. A state's shares are as the DFT code divides it among the atoms, and another division would give other shares.", "zero_of_the_shifts": "The blank only adds HfO₂ to HfO₂, which should shift nothing, yet its vacuum step lies 0.26 ± 0.05 V from that of the stack with no layer, for an unknown cause. So the zero of these shifts is unsure by about that much, and those from the blank were mostly more negative than the measured ones.", "threshold_shift_of_all_cells_V": {"mean": -0.716, "standard_error": 0.068, "cells": 125, "mean_from_the_stack_with_no_layer": -0.455}, "r2SCAN": {"vacuum_step_hafnia_less_silica_eV": -1.171, "slab_gap_eV": 2.999, "highest_filled_state_shares": {"O": 0.95, "Si": 0.0, "Hf": 0.04, "Po": 0.0, "In": 0.0}, "lowest_empty_state_shares": {"O": 0.47, "Si": 0.04, "Hf": 0.0, "Po": 0.49, "In": 0.0}, "threshold_shift_V": -0.455, "largest_force_left_eV_per_angstrom": 0.223, "dopants": {"In": {"effective_coordination_number": 4.93, "oxygen_bond_angstrom": 2.088, "share_of_its_oxygens_on_Si": 0.33, "share_of_its_oxygens_on_Hf": 0.67}, "Po": {"effective_coordination_number": 4.41, "oxygen_bond_angstrom": 2.142, "share_of_its_oxygens_on_Si": 0.56, "share_of_its_oxygens_on_Hf": 0.52}}, "Si_O_Si_bridges": 38, "oxygens_on_one_Si": 21, "O_O_bonds": 0}, "structure_from_the_learned_potentials": {"cell_angstrom": [10.5, 10.5, 29.0], "elements": "O Si O O O O O O O O O O O Si Si Si O O Si Si O O O O Si Si O Si Si O Si O Si O O O O Si O Si Si O O O Si O O O O O Si O O O O O O O Si O Si O Si O O Si Si Si Si O O O O Hf O O O Hf O O O Hf O O Hf O O Hf Hf O O Hf O O O O Hf O O O O Hf Hf O Hf O Hf Hf O Hf O O O Hf O O Hf O O Hf O O O Hf Hf O Hf O O O O Hf Hf O O Hf O O O O O Hf O O O Po Po O O Po O Po O O O In Po O O Po O In O O O O O", "tags": "10011000111011110011001000001110011011000111110101101001111000011100110012112122211122112221111112212122222121121222112122112111221221122111222111111111111111111111111", "positions_angstrom": [[1.567, 5.676, 15.53], [8.002, 7.991, 5.911], [7.133, 3.147, 7.282], [7.811, 6.586, 9.367], [2.348, 5.355, 10.809], [8.863, 3.274, 5.374], [6.727, 7.056, 5.524], [1.797, 2.548, 8.361], [10.488, 6.52, 11.019], [5.775, 2.139, 11.831], [4.006, 3.655, 9.672], [3.029, 1.208, 6.447], [0.778, 9.044, 11.572], [8.235, 9.671, 12.746], [0.403, 6.556, 16.362], [4.947, 9.553, 15.018], [7.755, 9.486, 5.249], [6.931, 1.698, 5.025], [6.306, 0.996, 16.835], [4.398, 8.501, 12.287], [6.109, 5.636, 7.657], [7.339, 0.576, 7.385], [0.236, 4.03, 9.9], [2.779, 5.827, 8.262], [5.842, 5.8, 6.07], [6.678, 1.872, 8.152], [9.803, 2.257, 7.83], [6.895, 0.259, 5.827], [4.867, 9.295, 9.411], [5.714, 7.559, 12.331], [0.745, 5.076, 11.063], [10.271, 7.116, 8.042], [10.006, 3.238, 6.511], [2.879, 8.184, 12.792], [8.433, 2.397, 11.929], [5.298, 10.439, 5.829], [8.867, 8.227, 12.264], [7.216, 1.567, 11.212], [10.113, 4.796, 6.957], [2.876, 5.554, 6.663], [8.895, 7.682, 8.7], [7.227, 2.004, 9.648], [0.101, 1.434, 10.237], [5.336, 0.23, 10.061], [10.08, 8.072, 11.18], [1.497, 10.24, 13.85], [8.03, 8.326, 7.496], [5.519, 0.524, 15.469], [1.516, 6.285, 6.078], [9.417, 0.133, 13.271], [1.996, 9.562, 12.5], [4.183, 9.732, 7.994], [7.468, 10.489, 11.561], [0.881, 2.665, 5.862], [4.234, 6.1, 5.939], [9.424, 8.675, 9.828], [7.903, 4.623, 13.933], [4.097, 8.674, 10.691], [3.521, 5.196, 9.647], [3.01, 3.944, 6.469], [10.464, 6.344, 6.618], [6.355, 4.455, 5.255], [4.367, 0.51, 7.032], [0.322, 4.439, 12.544], [9.838, 2.518, 14.4], [6.193, 6.565, 9.01], [2.219, 2.569, 6.781], [7.271, 3.165, 5.669], [0.315, 2.563, 9.125], [5.891, 8.165, 8.928], [9.401, 7.14, 5.612], [5.075, 1.674, 7.935], [8.914, 4.338, 19.227], [9.302, 10.148, 23.547], [3.673, 9.25, 16.014], [2.559, 7.51, 18.279], [5.802, 8.684, 22.154], [9.422, 6.27, 19.675], [2.302, 0.907, 21.967], [2.303, 3.432, 22.155], [7.552, 0.941, 23.923], [9.243, 1.673, 16.233], [6.307, 5.057, 16.126], [3.192, 5.046, 17.875], [7.551, 7.566, 22.444], [4.05, 6.192, 23.915], [0.821, 4.809, 20.039], [4.176, 3.438, 18.736], [2.302, 10.149, 23.548], [4.053, 9.0, 23.975], [9.3, 0.902, 21.964], [5.841, 0.728, 19.819], [7.535, 9.96, 19.543], [7.537, 6.939, 20.371], [2.226, 2.575, 18.491], [0.281, 0.609, 16.427], [7.693, 4.402, 17.541], [4.052, 0.942, 23.918], [2.302, 8.682, 22.156], [4.06, 7.393, 20.308], [5.803, 6.158, 21.962], [2.368, 6.077, 19.766], [4.052, 2.317, 22.448], [9.302, 3.427, 22.159], [5.802, 4.901, 23.544], [7.549, 3.752, 23.974], [4.05, 7.568, 22.445], [0.251, 3.518, 18.67], [7.551, 9.0, 23.97], [4.028, 8.886, 18.447], [4.117, 2.11, 20.292], [0.553, 3.749, 23.974], [9.309, 8.247, 18.824], [5.803, 10.15, 23.547], [9.304, 8.679, 22.156], [0.549, 6.19, 23.924], [9.194, 0.741, 19.896], [7.087, 2.504, 16.261], [9.305, 6.151, 21.963], [2.219, 0.931, 19.756], [2.296, 6.156, 21.965], [4.052, 3.751, 23.973], [9.416, 1.911, 18.296], [9.771, 4.54, 14.377], [0.551, 7.562, 22.449], [2.731, 0.278, 11.678], [5.705, 6.134, 19.889], [3.983, 4.823, 20.199], [0.552, 8.998, 23.975], [7.551, 6.193, 23.915], [4.07, 10.127, 20.001], [2.302, 4.9, 23.547], [7.551, 2.314, 22.449], [0.679, 7.342, 20.306], [9.557, 3.773, 16.57], [0.552, 2.314, 22.448], [5.802, 3.434, 22.153], [8.018, 6.306, 17.874], [0.45, 2.166, 20.313], [0.492, 10.25, 19.893], [5.804, 0.908, 21.966], [9.302, 4.899, 23.547], [0.55, 0.939, 23.919], [7.488, 1.89, 20.364], [4.945, 6.004, 9.914], [3.63, 5.732, 15.975], [7.517, 8.53, 17.824], [0.276, 5.927, 17.867], [2.378, 10.176, 18.105], [5.969, 3.776, 14.565], [4.726, 9.69, 13.406], [4.034, 1.742, 10.726], [0.66, 8.162, 16.476], [5.662, 7.545, 18.383], [5.675, 10.092, 17.848], [0.807, 8.692, 18.574], [10.33, 1.746, 12.411], [3.953, 3.789, 15.552], [7.821, 0.286, 16.82], [6.82, 7.086, 14.001], [6.054, 4.437, 18.797], [1.736, 9.901, 15.828], [5.524, 1.9, 18.076], [9.66, 6.302, 15.348], [5.638, 8.061, 15.378], [5.181, 5.597, 13.898], [7.348, 9.213, 13.992]]}, "structure_after_r2SCAN": {"cell_angstrom": [10.5, 10.5, 29.0], "elements": "O Si O O O O O O O O O O O Si Si Si O O Si Si O O O O Si Si O Si Si O Si O Si O O O O Si O Si Si O O O Si O O O O O Si O O O O O O O Si O Si O Si O O Si Si Si Si O O O O Hf O O O Hf O O O Hf O O Hf O O Hf Hf O O Hf O O O O Hf O O O O Hf Hf O Hf O Hf Hf O Hf O O O Hf O O Hf O O Hf O O O Hf Hf O Hf O O O O Hf Hf O O Hf O O O O O Hf O O O Po Po O O Po O Po O O O In Po O O Po O In O O O O O", "tags": "10011000111011110011001000001110011011000111110101101001111000011100110012112122211122112221111112212122222121121222112122112111221221122111222111111111111111111111111", "positions_angstrom": [[1.852, 6.262, 15.386], [8.002, 7.991, 5.911], [7.133, 3.147, 7.282], [7.823, 6.586, 9.385], [2.349, 5.452, 10.805], [8.863, 3.274, 5.374], [6.727, 7.056, 5.524], [1.797, 2.548, 8.361], [10.525, 6.656, 10.936], [5.784, 2.141, 11.822], [3.931, 3.688, 9.714], [3.029, 1.208, 6.447], [0.818, 9.215, 11.47], [8.358, 9.827, 12.73], [0.501, 6.961, 16.104], [4.953, 9.945, 14.898], [7.755, 9.486, 5.249], [6.931, 1.698, 5.025], [6.29, 1.405, 16.734], [4.427, 8.7, 12.258], [6.109, 5.636, 7.657], [7.339, 0.576, 7.385], [0.258, 4.112, 9.837], [2.779, 5.827, 8.262], [5.842, 5.8, 6.07], [6.678, 1.872, 8.152], [9.803, 2.257, 7.83], [6.895, 0.259, 5.827], [4.923, 9.27, 9.367], [5.691, 7.703, 12.376], [0.74, 5.191, 10.987], [10.271, 7.116, 8.042], [10.006, 3.238, 6.511], [2.897, 8.516, 12.808], [8.46, 2.565, 11.884], [5.298, 10.439, 5.829], [8.971, 8.374, 12.263], [7.263, 1.683, 11.224], [10.113, 4.796, 6.957], [2.876, 5.554, 6.663], [8.895, 7.682, 8.7], [7.184, 2.101, 9.646], [0.105, 1.523, 10.265], [5.533, 0.143, 9.968], [10.125, 8.206, 11.127], [1.582, 10.742, 13.585], [8.03, 8.326, 7.496], [5.531, 0.914, 15.347], [1.516, 6.285, 6.078], [9.523, 0.314, 13.234], [2.027, 9.838, 12.335], [4.183, 9.732, 7.994], [7.594, 10.618, 11.534], [0.881, 2.665, 5.862], [4.234, 6.1, 5.939], [9.405, 8.741, 9.781], [7.71, 4.907, 13.594], [4.107, 8.724, 10.655], [3.515, 5.24, 9.655], [3.01, 3.944, 6.469], [10.464, 6.344, 6.618], [6.355, 4.455, 5.255], [4.367, 0.51, 7.032], [0.275, 4.576, 12.447], [9.815, 2.781, 14.282], [6.21, 6.538, 9.011], [2.219, 2.569, 6.781], [7.271, 3.165, 5.669], [0.319, 2.608, 9.115], [5.884, 8.114, 8.855], [9.401, 7.14, 5.612], [5.075, 1.674, 7.935], [9.044, 4.89, 19.109], [9.362, 10.788, 23.391], [3.606, 9.681, 15.768], [2.617, 8.007, 18.085], [5.862, 9.324, 21.998], [9.52, 6.844, 19.517], [2.362, 1.547, 21.811], [2.363, 4.073, 21.999], [7.613, 1.582, 23.767], [9.244, 2.08, 16.158], [6.762, 5.614, 15.864], [2.843, 5.47, 17.896], [7.611, 8.206, 22.288], [4.11, 6.832, 23.759], [0.844, 5.43, 19.93], [4.194, 4.001, 18.506], [2.362, 10.79, 23.392], [4.113, 9.64, 23.819], [9.36, 1.542, 21.808], [5.879, 1.33, 19.716], [7.602, 10.544, 19.505], [7.573, 7.666, 20.122], [2.263, 3.016, 18.322], [0.234, 0.912, 16.342], [7.81, 4.905, 17.493], [4.112, 1.582, 23.762], [2.362, 9.323, 22.0], [4.114, 8.017, 20.168], [5.863, 6.799, 21.806], [2.424, 6.652, 19.663], [4.112, 2.957, 22.292], [9.362, 4.068, 22.003], [5.862, 5.541, 23.388], [7.609, 4.392, 23.818], [4.111, 8.208, 22.289], [0.435, 4.126, 18.533], [7.611, 9.64, 23.814], [4.068, 9.399, 18.441], [4.189, 2.717, 20.115], [0.613, 4.389, 23.818], [9.424, 8.772, 18.592], [5.863, 10.791, 23.391], [9.364, 9.319, 22.0], [0.609, 6.83, 23.768], [9.261, 1.385, 19.762], [7.074, 2.901, 16.095], [9.366, 6.792, 21.807], [2.279, 1.46, 19.629], [2.356, 6.796, 21.809], [4.113, 4.391, 23.817], [9.515, 2.532, 18.121], [9.553, 4.808, 14.167], [0.612, 8.202, 22.293], [2.798, 0.447, 11.407], [5.737, 6.666, 19.737], [4.078, 5.43, 20.018], [0.613, 9.639, 23.819], [7.612, 6.833, 23.759], [4.108, 10.716, 19.938], [2.362, 5.54, 23.391], [7.611, 2.955, 22.293], [0.752, 7.954, 20.118], [9.466, 4.236, 16.265], [0.612, 2.954, 22.292], [5.862, 4.074, 21.997], [8.089, 6.816, 17.767], [0.511, 2.779, 20.167], [0.513, 10.841, 19.694], [5.865, 1.548, 21.81], [9.362, 5.539, 23.391], [0.61, 1.58, 23.763], [7.536, 2.522, 20.181], [4.965, 5.997, 9.929], [3.713, 6.397, 16.189], [7.522, 9.021, 17.924], [0.272, 6.343, 17.602], [2.465, 10.666, 17.984], [5.905, 4.22, 14.667], [4.837, 9.969, 13.263], [4.206, 1.718, 10.513], [0.676, 8.578, 16.241], [5.557, 7.918, 18.145], [5.668, 10.562, 17.78], [0.861, 9.274, 18.333], [10.36, 1.946, 12.383], [4.329, 4.382, 16.232], [7.818, 0.71, 16.772], [6.774, 7.4, 14.082], [6.081, 4.996, 18.59], [1.695, 10.313, 15.575], [5.556, 2.384, 17.923], [9.872, 6.61, 14.98], [5.67, 8.517, 15.398], [4.884, 6.044, 14.226], [7.465, 9.42, 13.985]]}, "run_times": ["melt and quench of 2 cells with the learned potential PET-MAD, 64 runs (167 atoms): 2,156 to 4,934 s each on 4 vCPUs (AMD EPYC, Intel Xeon).", "r²SCAN relaxation, 125 runs (167 atoms): 555 to 2,486 s each on 16 vCPUs (AMD EPYC, Intel Xeon).", "HSE06 single point, 4 runs (167 atoms): 668 to 1,699 s each on 16 vCPUs (AMD EPYC, Intel Xeon)."]}